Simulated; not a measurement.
{"formula": "Y6Mg23Ga", "space_group": "Fm-3m", "property": "phonon-limited electrical resistivity", "method": {"name": "Harmonic phonons and their coupling to the electrons by linear response in r²SCAN, without spin–orbit coupling, and then the Boltzmann equation, whose result our own script scales to the converged plasma energy", "program": "dft", "known_error": "In our tests it gave 0.35 to 1.6 times the measured resistivities of 37 compounds, and typically 0.85 times."}, "notes": ["The mesh of phonons stands for a supercell 14 Å wide. The electrons' smearing of 0.4 eV, with which the phonons were calculated, can hide a weak charge-density wave. For the sums over the Fermi surface, the phonons and their coupling were interpolated onto a much denser mesh.", "In our tests on 20 superconductors, λ in r²SCAN was typically 1.5 times the value inferred from experiment."], "caution": "Some of these results are doubtful; see the notes after them.", "values": {"resistivity_300K_microohm_cm": 50, "resistivity_rise_300K_percent_per_K": 0.36, "resistivity_77K_microohm_cm": 8.3, "resistivity_of_8nm_wire_along_best_of_three_axes_300K_microohm_cm": null, "current_weighted_mean_free_path_300K_nm": 7.1, "drude_lifetime_300K_fs": 16, "electronic_thermal_conductivity_by_wiedemann_franz_300K_W_per_m_K": 15, "plasma_energy_eV": 2.5, "root_mean_square_fermi_speed_1e6_m_per_s": 0.36, "states_of_both_spins_at_fermi_level_per_eV_per_atom": 0.45, "electron_phonon_coupling_lambda": 0.25, "transport_electron_phonon_coupling": 0.26, "phonon_energy_below_which_half_of_the_transport_coupling_lies_meV": 16, "phonon_energy_below_which_half_of_the_resistivity_at_77K_lies_meV": 11}, "structure": {"cell": {"a": 14.318}, "sites": [["Y", "24e", 0.298, 0, 0], ["Mg", "4a", 0, 0, 0], ["Mg", "24d", 0, 0.25, 0.25], ["Mg", "32f", 0.1215, 0.1215, 0.1215], ["Mg", "32f", 0.3319, 0.3319, 0.3319], ["Ga", "4b", 0.5, 0.5, 0.5]], "relaxed_in": "r²SCAN", "starting_structure": "a guess, made by putting other elements into another crystal's structure, and relaxing or resizing it with learned potentials"}, "ground_state": {"method": "r²SCAN", "program": "dft", "energy_above_hull_meV_per_atom": 0, "magnetic_order": "none"}, "notes_on_the_results": {"notes": ["The density of states is averaged over much less than 0.1 eV, and a mean over that range differs from it.", "In μΩ cm, the resistivity is 1207 times the transport coupling, λ_tr, over the square of the plasma energy in eV, times 0.96 for how fully 300 K excites the phonons, and times 1.05 for the rest: the current favours the states that scatter least, and the bands change within kT of the Fermi level. The rise with temperature and the value at 77 K are by Ziman's formula, which at 77 K lay 10 to 80% above the full Boltzmann equation in our tests.", "A square wire 8 nm wide along an edge of the cubic cell would have 80.4 μΩ cm, if its walls scatter every electron diffusely. That isn't converged, so it isn't among the values.", "The mean free path isn't scaled to the converged plasma energy, and its convergence with the mesh for the Fermi surface wasn't checked. With an eighth of the points on the mesh for the Fermi surface, the resistivity comes out 13% lower, and the wire's differs by 36%. The density of states on the mesh for the Fermi surface is 4% above the converged one, so λ is probably about as much too high. The figure that is given for the states at the Fermi level is the converged one, and not the mesh's. The phonons' own mesh wasn't refined. At q = (0.5, 0.5, 0.5) in the reciprocal axes of the cell that is given, where a distortion would double the primitive cell, the phonons are merely interpolated, so an instability there could be missed."]}, "run_times": {"this_property": ["r²SCAN single point (30 atoms, 16 k-points): 19 s on 4 vCPUs (Intel Xeon).", "r²SCAN single point (30 atoms, 5×5×5 k-mesh): 12 s on 16 vCPUs (Intel Xeon).", "r²SCAN relaxation (30 atoms, 4×4×4 k-mesh, 2 steps): 5 s on 16 vCPUs (AMD EPYC).", "r²SCAN DFPT electron–phonon coupling with its ground state, Boltzmann resistivity and Eliashberg equations (30 atoms, 32 k-points, 4-point q-mesh, 864-point fine k- and q-mesh): 6.0 h on 60 vCPUs (Intel Xeon).", "Together these used 363 vCPU-hours."]}}